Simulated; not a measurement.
{"material": "amorphous Hf₅₇Si₃₅Ta₈ oxide", "family": "amorphous high-κ oxides", "design": {"base": "Hf", "second": "Si", "second_percent": 35, "third": "Ta", "third_percent": 8, "fourth": null, "fourth_percent": 0, "nitrogen": 0}, "nominal_atomic_percent": {"Hf": 18.75, "O": 67.11, "Si": 11.51, "Ta": 2.63}, "method": "One cell of this glass, which learned potentials quenched from the melt and DFT then relaxed. One cell's values scatter about the glass's. Springs kept the hot anions from pairing. So fast a quench leaves more disorder than a real glass has, and the composition may really crystallise or unmix. VASP then calculated the cells in r²SCAN+rVV10 at one k-point, without spin. A cell counts as relaxed if no force is over 0.15 eV/Å. A learned potential proposes how the ions follow a strain or a field, and directions in which it slides are pinned. That can leave one cell's modulus a fifth too high. The moduli are Voigt's averages, an upper bound. Neighbours are counted within 1.32 times the cation's usual distance to its three nearest anions, and their means are over the cations. The mean bond length averages each kind of bond's median. The formation energy is from the elements' crystals and molecules, whose runs had their own cutoff and k-meshes, with no correction. The electrons' responses are plain r²SCAN's. The spectrum is of independent electrons on a finer mesh, with the empty bands raised by HSE06's shift. Tauc's line is fitted where α is 30,000 to 200,000 per cm, and no gap is given where it ends well below the cells' lowest transitions. The index is at 633 nm, from ε∞ in a finite field, with that spectrum's dispersion.", "check_against_measurements": {"summary": "Against measurements on dense films and bulk glasses of oxides and oxynitrides, this method's mean error, and its root-mean-square error in a change, were: density 1% low and 5% (45 cases); Young's modulus 18% low and 21% (29 cases); index 1% high and 3% (34 cases); dielectric constant κ 3% low and 37% (76 cases); Tauc gap 13% low and 23% (31 cases, and 1 with no value). Over amorphous materials of all sorts, they were 1% high and 2% for 50 bond lengths, and 1% high and 13% for 53 coordination numbers. No formation energy or thermal conductivity was compared.", "properties": {"density": {"bar": "met", "least_change_taken_as_resolved": "12%"}, "Young's modulus": {"bar": "missed, with an error in a change of 21% (23% among films), against a bar of 11% and 64% for predicting no change", "least_change_taken_as_resolved": "26%"}, "refractive index": {"bar": "missed, with an error in a change of 4.1% among films, against a bar of 3.5% and 19% for predicting no change", "least_change_taken_as_resolved": "7%"}, "dielectric constant κ": {"bar": "missed, with an error in a change of 37% (45% among films), against a bar of 15% and 90% for predicting no change", "least_change_taken_as_resolved": "57%"}, "Tauc gap": {"bar": "missed, with an error in a change of 23%, against a bar of 9% and 39% for predicting no change", "least_change_taken_as_resolved": "26%"}, "mean bond length": {"bar": "missed, with an error in a change of 2.7% among films, against a bar of 2% and 22% for predicting no change", "least_change_taken_as_resolved": "4%"}, "mean coordination number": {"bar": "missed, with an error in a change of 13% (15% among films), against a bar of 10% and 69% for predicting no change", "least_change_taken_as_resolved": "17%"}}}, "atoms_in_the_cell": {"Hf": 18, "O": 68, "Si": 11, "Ta": 4}, "density_g_per_cm3": 6.707, "youngs_modulus_gpa": 91.757, "mean_coordination": 5.242, "mean_bond_length_angstrom": 1.962, "formation_energy_ev_per_atom": -3.341, "static_dielectric_constant": 11.665, "refractive_index": 1.887, "tauc_gap_ev": 5.178, "bulk_modulus_gpa": 63.186, "shear_modulus_gpa": 36.47, "electronic_dielectric_constant": 3.471, "hse06_gap_between_levels_at_gamma_ev": 4.909, "failures": [], "structure_from_the_learned_potential": {"cubic_cell_side_angstrom": 11.026, "positions_angstrom": {"Hf": [[7.392, 0.702, 8.383], [6.848, 9.369, 2.857], [9.086, 3.283, 4.191], [5.482, 9.085, 6.569], [3.862, 1.616, 6.073], [8.436, 2.622, 0.593], [6.703, 7.193, 0.456], [3.691, 6.001, 2.394], [5.562, 4.375, 5.092], [3.019, 6.602, 6.666], [8.129, 10.498, 0.307], [5.738, 1.46, 2.755], [0.542, 1.088, 4.826], [10.343, 7.629, 0.84], [0.892, 4.407, 1.378], [3.816, 9.413, 4.107], [8.431, 8.161, 8.578], [10.18, 9.523, 3.62]], "O": [[9.265, 1.008, 8.064], [2.968, 1.443, 7.821], [5.27, 4.878, 2.873], [5.301, 4.909, 8.788], [10.569, 5.738, 9.129], [0.167, 3.232, 4.416], [8.677, 7.631, 10.741], [4.406, 1.964, 1.374], [0.607, 0.875, 9.167], [4.627, 6.687, 0.584], [9.682, 7.705, 4.341], [7.292, 8.564, 7.047], [9.489, 1.442, 5.214], [0.9, 7.64, 10.562], [0.862, 4.044, 10.492], [1.014, 7.209, 6.711], [2.792, 10.285, 9.13], [0.84, 5.845, 4.548], [9.244, 3.822, 10.35], [2.659, 1.556, 10.457], [5.146, 10.552, 2.957], [4.818, 3.249, 6.895], [4.924, 7.15, 7.41], [6.862, 2.622, 8.207], [7.497, 1.237, 10.442], [6.615, 9.225, 0.704], [10.566, 5.861, 1.55], [8.301, 10.254, 4.226], [5.82, 8.824, 4.606], [7.414, 1.835, 4.163], [2.773, 8.898, 0.803], [3.438, 7.697, 3.198], [9.652, 7.07, 7.26], [9.444, 4.923, 5.38], [9.753, 1.018, 0.579], [6.759, 3.021, 1.744], [4.452, 8.484, 9.841], [3.856, 5.427, 5.037], [0.326, 10.149, 5.036], [4.301, 10.786, 5.663], [2.457, 6.936, 8.777], [7.338, 5.336, 1.057], [0.554, 8.67, 2.246], [0.541, 1.357, 6.713], [10.428, 8.796, 8.864], [2.375, 4.48, 2.919], [4.813, 0.105, 10.608], [7.161, 0.304, 6.349], [6.991, 6.756, 9.072], [2.062, 4.681, 6.575], [5.391, 10.401, 8.221], [2.357, 2.179, 4.911], [9.391, 3.292, 2.279], [4.838, 2.646, 9.778], [0.85, 2.409, 1.632], [7.303, 0.365, 1.937], [3.454, 8.38, 5.879], [4.977, 2.513, 4.427], [1.012, 10.833, 0.841], [10.695, 0.489, 2.953], [6.764, 7.444, 2.416], [10.692, 3.23, 8.246], [7.946, 9.961, 9.373], [2.355, 5.921, 0.82], [9.126, 9.258, 1.766], [2.383, 10.384, 3.065], [6.559, 5.364, 6.55], [7.373, 4.491, 3.862]], "Si": [[2.21, 0.8, 9.099], [1.742, 9.716, 1.753], [10.735, 1.616, 8.036], [8.061, 0.632, 5.063], [0.109, 1.015, 1.46], [6.056, 6.069, 7.928], [4.212, 1.613, 10.862], [10.6, 4.164, 9.548], [6.771, 4.556, 2.322], [4.385, 10.06, 9.473], [5.452, 3.328, 8.452]], "Ta": [[2.995, 7.426, 10.668], [1.783, 4.201, 4.801], [10.347, 6.506, 5.562], [0.402, 7.294, 8.568]]}}, "structure_relaxed_by_dft": {"cubic_cell_side_angstrom": 10.971, "positions_angstrom": {"Hf": [[7.406, 0.74, 8.306], [6.851, 9.288, 2.795], [9.006, 3.294, 4.164], [5.532, 9.062, 6.474], [3.868, 1.599, 5.991], [8.367, 2.703, 0.479], [6.591, 7.2, 0.32], [3.57, 5.963, 2.308], [5.511, 4.381, 5.003], [2.996, 6.657, 6.66], [8.151, 10.478, 0.303], [5.7, 1.453, 2.681], [0.568, 1.128, 4.594], [10.299, 7.589, 0.875], [0.466, 4.124, 1.91], [3.806, 9.365, 4.041], [8.436, 8.149, 8.533], [10.139, 9.39, 3.696]], "O": [[9.243, 1.203, 7.93], [3.01, 1.262, 7.725], [5.197, 4.882, 2.837], [5.215, 4.936, 8.7], [10.888, 5.639, 9.35], [0.16, 3.335, 4.18], [8.677, 7.626, 10.636], [4.334, 1.981, 1.335], [0.637, 0.559, 8.818], [4.595, 6.592, 0.581], [9.551, 7.645, 4.548], [7.346, 8.506, 6.95], [9.462, 1.461, 5.086], [0.897, 7.818, 10.51], [0.479, 3.73, 0.014], [0.987, 7.231, 6.694], [2.904, 10.039, 9.077], [0.784, 5.824, 4.584], [9.008, 3.878, 10.058], [2.553, 1.373, 10.349], [5.133, 10.484, 2.877], [4.705, 3.275, 6.821], [4.932, 7.177, 7.335], [6.695, 2.594, 8.167], [7.477, 1.268, 10.37], [6.638, 9.216, 0.655], [10.444, 5.896, 1.731], [8.255, 10.177, 4.205], [5.8, 8.728, 4.518], [7.365, 1.841, 4.098], [2.856, 8.935, 0.855], [3.372, 7.649, 3.177], [9.644, 6.767, 7.474], [9.368, 4.794, 5.462], [9.737, 1.126, 0.531], [6.741, 3.031, 1.711], [4.674, 8.402, 9.919], [3.747, 5.367, 5.027], [0.332, 10.173, 5.042], [4.377, 10.739, 5.565], [2.501, 7.008, 8.725], [7.248, 5.318, 0.933], [0.583, 8.577, 2.323], [0.543, 1.626, 6.477], [10.39, 8.813, 8.665], [2.274, 4.497, 2.928], [4.839, 0.156, 10.52], [7.146, 0.313, 6.286], [6.964, 6.735, 9.004], [1.994, 4.742, 6.639], [5.474, 10.318, 8.175], [2.371, 2.25, 4.845], [9.437, 3.352, 2.2], [4.62, 2.714, 9.708], [0.978, 2.109, 2.017], [7.298, 0.381, 1.907], [3.432, 8.399, 5.829], [4.973, 2.512, 4.366], [0.892, 10.649, 0.807], [10.457, 0.343, 2.913], [6.718, 7.387, 2.31], [10.968, 3.147, 8.447], [7.991, 9.979, 9.301], [2.265, 6.061, 0.764], [9.081, 9.156, 1.81], [2.327, 10.408, 3.073], [6.512, 5.351, 6.466], [7.34, 4.513, 3.773]], "Si": [[2.23, 0.575, 8.968], [1.728, 9.646, 1.773], [10.788, 1.628, 7.895], [8.037, 0.635, 4.985], [0.075, 0.909, 1.486], [6.032, 6.063, 7.852], [4.096, 1.604, 10.773], [10.574, 4.086, 9.685], [6.693, 4.597, 2.242], [4.514, 9.951, 9.454], [5.303, 3.344, 8.391]], "Ta": [[2.983, 7.454, 10.635], [1.829, 4.223, 4.864], [10.274, 6.397, 5.676], [0.435, 7.28, 8.584]]}}, "run_times": ["melt and quench on the learned potential PET-MAD-S 1.6 (with VASP's single points, to correct its pressure), 6 runs (97 to 101 atoms): 4,766 to 6,353 s each on 4 vCPUs (AMD EPYC, Intel Xeon).", "r²SCAN+rVV10 relaxation in VASP, 6 runs (97 to 101 atoms): 282 to 1,496 s each on 16 vCPUs (AMD EPYC, Intel Xeon).", "r²SCAN response to a field in VASP, 4 runs (97 to 101 atoms): 2,161 to 2,427 s each on 16 vCPUs (AMD EPYC).", "r²SCAN response to a field in VASP (again, by damped steps, as the Born charges had missed their sum rule) (100 atoms): 2,814 s on 16 vCPUs (Intel Xeon).", "r²SCAN+rVV10 force constants in VASP, 4 runs (97 to 101 atoms): 531 to 1,106 s each on 16 vCPUs (AMD EPYC, Intel Xeon).", "r²SCAN+rVV10 elastic constants in VASP, 6 runs (97 to 101 atoms): 953 to 1,765 s each on 16 vCPUs (AMD EPYC, Intel Xeon).", "HSE06 levels in VASP, 4 runs (97 to 101 atoms): 152 to 253 s each on 16 vCPUs (AMD EPYC).", "r²SCAN optical spectrum in VASP, 4 runs (97 to 101 atoms): 473 to 924 s each on 16 vCPUs (AMD EPYC, Intel Xeon)."]}